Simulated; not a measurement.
{"formula": "ScIr3Si7", "space_group": "R-3c", "property": "optical response and colour of a metal", "method": {"name": "r²SCAN", "program": "dft", "known_error": "In our tests on 21 metals, its reflectance near 633 nm missed the measured one by 4 percentage points in the median, but by 19 to 28 in copper, TiN and AuAl₂, and in an earlier test by 38 in VN."}, "notes": ["The spectrum is that of independent particles, without local fields or spin–orbit coupling. The free electrons' damping isn't calculated, but taken as 0.1 eV. The transitions between bands are smeared by 0.1 eV, and their lifetimes, which would smooth peaks and dips, are left out.", "A reflectance is a flat surface's at normal incidence, and the colour is that of its mirror reflection in daylight. They and ε are means over polarisations. The film is free-standing and has that mean ε, and the sunlight is AM1.5G. The sphere is far smaller than the wavelength, and a value for a range is a mean over photon energy."], "caution": "Some of these results are doubtful; see the notes after them.", "values": {"unscreened_plasma_energy_of_free_electrons_eV": null, "polarisation_of_plasmon_and_onset": "none, as they are those of the mean ε", "lowest_plasmon_eV": null, "interband_onset_eV": 0.48, "reflectance_percent": {"450 nm": 47, "550 nm": 47, "633 nm": 45, "650 nm": 46}, "permittivity_at_633_nm": {"ε1": 18, "ε2": 14}, "interband_ε2": {"0.5 eV": 1.3, "0.75 eV": 5.1, "1 eV": 6.6, "1.25 eV": 9.9, "1.5 eV": 14, "2 eV": 14, "3 eV": 17, "5 eV": 16}, "colour_CIELAB": {"L*": 74, "a*": -2, "b*": 0, "C*": 2}, "sunlight_absorbed_by_an_opaque_piece_percent": 53, "daylight_through_a_10_nm_film_percent": 23, "width_of_hyperbolic_range_eV": 0.0, "absorption_of_a_small_sphere_in_water_um2_per_um3": {"400 to 700 nm": 6.8, "700 to 1350 nm": 1.8}, "mean_interband_ε2_from_800_to_2500_nm": 7.6}, "structure": {"cell": {"a": 7.522, "c": 19.907}, "sites": [["Sc", "6b", 0, 0, 0], ["Ir", "18e", 0.3238, 0, 0.25], ["Si", "6a", 0, 0, 0.25], ["Si", "36f", 0.0119, 0.2011, 0.1376]], "relaxed_in": "r²SCAN", "starting_structure": "a measured one from the Crystallography Open Database"}, "ground_state": {"method": "r²SCAN", "program": "dft", "energy_above_hull_meV_per_atom": 0, "magnetic_order": "none"}, "notes_on_the_results": {"notes": ["In this method it is a semimetal, whose few free carriers depend on how the Fermi level is smeared. Their plasma energy comes out about 0.8 eV (0.8 across c and 0.7 along c), which is too rough to count as a value, and the plasmon gets none either.", "Up to 8 eV, the mean ε₂ of the transitions between bands has local peaks of 17 at 1.7 eV and 18 at 3.9 eV. It first reaches 1 at 0.48 eV.", "At 633 nm, depending on the polarisation, it reflects 46% across c and 43% along c, a contrast of 3 points.", "The absorption of a small sphere of it in water has no strong, clear peak between 0.5 and 5 eV, but rises to 29 μm² per μm³ by 5 eV. The sphere's plasmon needs ε₁ near −3.5 and a small ε₂.", "From 5.36 eV to 5.93 eV, ε₁ is negative for one polarisation and positive for another, and that is the widest of several such stretches. But to count as hyperbolic it has to be larger in size than ε₂ in both, and no such range is 0.05 eV wide. Within that stretch it comes nearest at 5.55 eV, where ε is −2.1 + 15i across c and 1.9 + 14i along c."]}, "run_times": {"this_property": ["r²SCAN single point with independent-particle optics (22 atoms, 6×6×6 k-mesh, 139 empty bands): 40 min on 16 vCPUs (AMD EPYC)."]}}